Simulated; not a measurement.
{"material": "amorphous Mg₀.₆Sr₀.₄O₁ on 4H-SiC", "family": "amorphous insulators on GaN and silicon carbide", "design": {"channel": "4H-SiC", "host": "Mg", "guest": "Sr", "share": 0.4, "nitrogen": 0}, "what": "one periodic stack of amorphous Mg₀.₆Sr₀.₄O₁ and 4H-SiC(0001), with two interfaces", "formula": "Mg33Sr22C120H24O67Si120", "method": "Quenched from the melt with the learned potential PET-MAD, and partly relaxed in r²SCAN with the channel's inner planes held. The barriers use this stack's line-up, HSE06 edges for the channel, and dielectric-dependent PBE0 edges for the vibrating glass. The channel is two mirrored halves, whose backs are capped with hydrogen and face each other across a gap.", "check_against_measurements": {"summary": "Barriers for holes were compared with 18 photoemission values from three groups, mostly of simple oxides on GaN. A change of insulator within one group's values was 0.63 eV off, against 1.03 eV for predicting no change, but among the metal oxides alone it was hardly better than predicting no change. Barriers for electrons failed the same check (1.6 eV off, no better than no change), and oxynitrides, the interface's own dipole and the other properties are unchecked.", "properties": {"barrier for holes": {"bar": "missed, with an error in a change of 0.63 eV, where 0.5 was allowed and predicting no change gives 1.03", "least_change_taken_as_resolved": "0.65 eV"}}, "failed": {"barrier for electrons": "an error in a change of 1.63 eV, against a bar of 0.50 and 1.60 for predicting no change"}}, "known_limit": "Against 12 measured cases on GaN and SiC, ten of this method's conduction edges were within about 0.8 eV, as often high as low. MgO's was about 3 eV too low, and that of an oxide of Al and Ti 1.5 eV too high. So a change in the barrier for electrons between insulators was no better than predicting none.", "caveats": ["By our own rule, a cell is partly crystallised if its cations' strongest Bragg peak is over half a perfect crystal's. Glassy ones have 0.15 to 0.4 of it, and some lie between.", "The hybrid's gaps of these glasses can miss those of real films by about 2 eV either way. Silica's is 9.9 eV against a measured 8.9 (Afanas'ev and Stesmans, 2000), and MgO's barriers on GaN are 2.3 eV for holes and 0.1 for electrons, against a measured 1.2 and 2.8 (Supardan and colleagues, 2019)."], "why_null": "On GaN, this method put the conduction edge about 3 eV too low for MgO, and 1.5 eV too high for an oxide of Al and Ti, so it gives no barrier for electrons for insulators like those.", "quench_ps": 14.1, "partly_crystallised": false, "strongest_bragg_peak_of_the_cations": 0.22, "barriers_ev": {"electrons": null, "holes": 2.875}, "r2scan_gap_at_one_k_point_ev": 1.219, "largest_force_left_ev_angstrom": 0.098, "structure_from_learned_potential": {"lattice_angstrom": [[9.228, 5.328, 0.0], [-9.228, 5.328, 0.0], [0.0, 0.0, 47.976]], "sites_fractional": [["Si", 0.9979, 0.5024, 0.5705], ["Si", 0.1707, 0.8338, 0.5713], ["Si", 0.0002, 0.0018, 0.5705], ["Si", 0.1711, 0.339, 0.5703], ["Si", 0.338, 0.6695, 0.5708], ["Si", 0.3364, 0.171, 0.5717], ["Si", 0.5052, 0.5046, 0.572], ["Si", 0.6672, 0.8339, 0.5719], ["Si", 0.5046, 0.0042, 0.571], ["Si", 0.6626, 0.3339, 0.5711], ["Si", 0.8331, 0.668, 0.5736], ["Si", 0.8342, 0.1697, 0.5703], ["C", 0.168, 0.6672, 0.5582], ["C", 0.3354, 0.0027, 0.5584], ["C", 0.1685, 0.17, 0.5582], ["C", 0.3371, 0.5032, 0.5581], ["C", 0.502, 0.8358, 0.558], ["C", 0.4991, 0.3355, 0.5579], ["C", 0.6701, 0.6696, 0.5582], ["C", 0.8337, 0.002, 0.5582], ["C", 0.6686, 0.1696, 0.5576], ["C", 0.832, 0.5019, 0.5585], ["C", 0.0022, 0.834, 0.5592], ["C", 0.0021, 0.3367, 0.5578], ["Si", 0.1668, 0.6668, 0.5187], ["Si", 0.3335, 0.0006, 0.5189], ["Si", 0.1672, 0.1673, 0.5187], ["Si", 0.3343, 0.5006, 0.5187], ["Si", 0.5004, 0.8336, 0.5188], ["Si", 0.4997, 0.3337, 0.5188], ["Si", 0.6675, 0.667, 0.5191], ["Si", 0.833, 1.0, 0.5187], ["Si", 0.6669, 0.167, 0.5186], ["Si", 0.8327, 0.5006, 0.519], ["Si", 1.0, 0.833, 0.5192], ["Si", 0.0002, 0.3339, 0.5185], ["C", 0.1667, 0.5, 0.5057], ["C", 0.3333, 0.8333, 0.5057], ["C", 0.1667, 1.0, 0.5057], ["C", 0.3333, 0.3333, 0.5057], ["C", 0.5, 0.6667, 0.5057], ["C", 0.5, 0.1667, 0.5057], ["C", 0.6667, 0.5, 0.5057], ["C", 0.8333, 0.8333, 0.5057], ["C", 0.6667, 1.0, 0.5057], ["C", 0.8333, 0.3333, 0.5057], ["C", 0.0, 0.6667, 0.5057], ["C", 0.0, 0.1667, 0.5057], ["Si", 0.1667, 0.5, 0.4662], ["Si", 0.3333, 0.8333, 0.4662], ["Si", 0.1667, 1.0, 0.4662], ["Si", 0.3333, 0.3333, 0.4662], ["Si", 0.5, 0.6667, 0.4662], ["Si", 0.5, 0.1667, 0.4662], ["Si", 0.6667, 0.5, 0.4662], ["Si", 0.8333, 0.8333, 0.4662], ["Si", 0.6667, 1.0, 0.4662], ["Si", 0.8333, 0.3333, 0.4662], ["Si", 0.0, 0.6667, 0.4662], ["Si", 0.0, 0.1667, 0.4662], ["C", 0.1667, 0.6667, 0.4531], ["C", 0.3333, 0.0, 0.4531], ["C", 0.1667, 0.1667, 0.4531], ["C", 0.3333, 0.5, 0.4531], ["C", 0.5, 0.8333, 0.4531], ["C", 0.5, 0.3333, 0.4531], ["C", 0.6667, 0.6667, 0.4531], ["C", 0.8333, 0.0, 0.4531], ["C", 0.6667, 0.1667, 0.4531], ["C", 0.8333, 0.5, 0.4531], ["C", 0.0, 0.8333, 0.4531], ["C", 0.0, 0.3333, 0.4531], ["Si", 0.1667, 0.6667, 0.4137], ["Si", 0.3333, 0.0, 0.4137], ["Si", 0.1667, 0.1667, 0.4137], ["Si", 0.3333, 0.5, 0.4137], ["Si", 0.5, 0.8333, 0.4137], ["Si", 0.5, 0.3333, 0.4137], ["Si", 0.6667, 0.6667, 0.4137], ["Si", 0.8333, 0.0, 0.4137], ["Si", 0.6667, 0.1667, 0.4137], ["Si", 0.8333, 0.5, 0.4137], ["Si", 0.0, 0.8333, 0.4137], ["Si", 0.0, 0.3333, 0.4137], ["C", 1.0, 0.5, 0.4008], ["C", 0.1667, 0.8333, 0.4008], ["C", 0.0, 0.0, 0.4008], ["C", 0.1667, 0.3333, 0.4008], ["C", 0.3333, 0.6667, 0.4008], ["C", 0.3333, 0.1667, 0.4008], ["C", 0.5, 0.5, 0.4008], ["C", 0.6667, 0.8333, 0.4008], ["C", 0.5, 1.0, 0.4008], ["C", 0.6667, 0.3333, 0.4008], ["C", 0.8333, 0.6667, 0.4008], ["C", 0.8333, 0.1667, 0.4008], ["Si", 1.0, 0.5, 0.3613], ["Si", 0.1667, 0.8333, 0.3613], ["Si", 0.0, 0.0, 0.3613], ["Si", 0.1667, 0.3333, 0.3613], ["Si", 0.3333, 0.6667, 0.3613], ["Si", 0.3333, 0.1667, 0.3613], ["Si", 0.5, 0.5, 0.3613], ["Si", 0.6667, 0.8333, 0.3613], ["Si", 0.5, 1.0, 0.3613], ["Si", 0.6667, 0.3333, 0.3613], ["Si", 0.8333, 0.6667, 0.3613], ["Si", 0.8333, 0.1667, 0.3613], ["C", 0.1667, 0.6667, 0.3481], ["C", 0.3333, 0.0, 0.3481], ["C", 0.1667, 0.1667, 0.3481], ["C", 0.3333, 0.5, 0.3481], ["C", 0.5, 0.8333, 0.3481], ["C", 0.5, 0.3333, 0.3481], ["C", 0.6667, 0.6667, 0.3481], ["C", 0.8333, 0.0, 0.3481], ["C", 0.6667, 0.1667, 0.3481], ["C", 0.8333, 0.5, 0.3481], ["C", 0.0, 0.8333, 0.3481], ["C", 0.0, 0.3333, 0.3481], ["H", 0.1667, 0.6667, 0.3258], ["H", 0.3333, 0.0, 0.3258], ["H", 0.1667, 0.1667, 0.3258], ["H", 0.3333, 0.5, 0.3258], ["H", 0.5, 0.8333, 0.3258], ["H", 0.5, 0.3333, 0.3258], ["H", 0.6667, 0.6667, 0.3258], ["H", 0.8333, 0.0, 0.3258], ["H", 0.6667, 0.1667, 0.3258], ["H", 0.8333, 0.5, 0.3258], ["H", 0.0, 0.8333, 0.3258], ["H", 0.0, 0.3333, 0.3258], ["Si", 0.9995, 0.4991, 0.9987], ["Si", 0.1674, 0.8364, 0.9998], ["Si", 0.0018, 0.0035, 0.0004], ["Si", 0.1683, 0.3353, 0.0006], ["Si", 0.337, 0.6664, 0.9979], ["Si", 0.3303, 0.1665, 0.0013], ["Si", 0.5028, 0.4999, 0.9992], ["Si", 0.668, 0.8358, 0.9991], ["Si", 0.501, 0.9999, 0.9984], ["Si", 0.6664, 0.3304, 0.0005], ["Si", 0.8359, 0.6721, 0.9993], ["Si", 0.8339, 0.1673, 0.0006], ["C", 0.1677, 0.667, 0.0115], ["C", 0.3351, 0.0013, 0.0128], ["C", 0.1665, 0.1683, 0.0139], ["C", 0.3361, 0.5013, 0.0128], ["C", 0.5007, 0.8341, 0.0121], ["C", 0.4997, 0.3325, 0.0132], ["C", 0.6675, 0.6683, 0.0125], ["C", 0.834, 0.0005, 0.0132], ["C", 0.6663, 0.1646, 0.0135], ["C", 0.834, 0.502, 0.012], ["C", 0.0015, 0.836, 0.0134], ["C", 0.001, 0.3352, 0.0132], ["Si", 0.1669, 0.6665, 0.0517], ["Si", 0.334, 0.0001, 0.0523], ["Si", 0.1665, 0.1669, 0.0529], ["Si", 0.3341, 0.5007, 0.0521], ["Si", 0.5001, 0.8335, 0.0518], ["Si", 0.4999, 0.3333, 0.0525], ["Si", 0.6666, 0.667, 0.0521], ["Si", 0.8332, 0.9997, 0.0524], ["Si", 0.6662, 0.1658, 0.0525], ["Si", 0.8338, 0.5006, 0.052], ["Si", 0.0001, 0.8336, 0.0525], ["Si", 0.0002, 0.334, 0.0524], ["C", 0.1667, 0.5, 0.0655], ["C", 0.3333, 0.8333, 0.0655], ["C", 0.1667, 1.0, 0.0655], ["C", 0.3333, 0.3333, 0.0655], ["C", 0.5, 0.6667, 0.0655], ["C", 0.5, 0.1667, 0.0655], ["C", 0.6667, 0.5, 0.0655], ["C", 0.8333, 0.8333, 0.0655], ["C", 0.6667, 1.0, 0.0655], ["C", 0.8333, 0.3333, 0.0655], ["C", 0.0, 0.6667, 0.0655], ["C", 0.0, 0.1667, 0.0655], ["Si", 0.1667, 0.5, 0.105], ["Si", 0.3333, 0.8333, 0.105], ["Si", 0.1667, 1.0, 0.105], ["Si", 0.3333, 0.3333, 0.105], ["Si", 0.5, 0.6667, 0.105], ["Si", 0.5, 0.1667, 0.105], ["Si", 0.6667, 0.5, 0.105], ["Si", 0.8333, 0.8333, 0.105], ["Si", 0.6667, 1.0, 0.105], ["Si", 0.8333, 0.3333, 0.105], ["Si", 0.0, 0.6667, 0.105], ["Si", 0.0, 0.1667, 0.105], ["C", 0.1667, 0.6667, 0.1181], ["C", 0.3333, 0.0, 0.1181], ["C", 0.1667, 0.1667, 0.1181], ["C", 0.3333, 0.5, 0.1181], ["C", 0.5, 0.8333, 0.1181], ["C", 0.5, 0.3333, 0.1181], ["C", 0.6667, 0.6667, 0.1181], ["C", 0.8333, 0.0, 0.1181], ["C", 0.6667, 0.1667, 0.1181], ["C", 0.8333, 0.5, 0.1181], ["C", 0.0, 0.8333, 0.1181], ["C", 0.0, 0.3333, 0.1181], ["Si", 0.1667, 0.6667, 0.1575], ["Si", 0.3333, 0.0, 0.1575], ["Si", 0.1667, 0.1667, 0.1575], ["Si", 0.3333, 0.5, 0.1575], ["Si", 0.5, 0.8333, 0.1575], ["Si", 0.5, 0.3333, 0.1575], ["Si", 0.6667, 0.6667, 0.1575], ["Si", 0.8333, 0.0, 0.1575], ["Si", 0.6667, 0.1667, 0.1575], ["Si", 0.8333, 0.5, 0.1575], ["Si", 0.0, 0.8333, 0.1575], ["Si", 0.0, 0.3333, 0.1575], ["C", 1.0, 0.5, 0.1705], ["C", 0.1667, 0.8333, 0.1705], ["C", 0.0, 0.0, 0.1705], ["C", 0.1667, 0.3333, 0.1705], ["C", 0.3333, 0.6667, 0.1705], ["C", 0.3333, 0.1667, 0.1705], ["C", 0.5, 0.5, 0.1705], ["C", 0.6667, 0.8333, 0.1705], ["C", 0.5, 1.0, 0.1705], ["C", 0.6667, 0.3333, 0.1705], ["C", 0.8333, 0.6667, 0.1705], ["C", 0.8333, 0.1667, 0.1705], ["Si", 1.0, 0.5, 0.2099], ["Si", 0.1667, 0.8333, 0.2099], ["Si", 0.0, 0.0, 0.2099], ["Si", 0.1667, 0.3333, 0.2099], ["Si", 0.3333, 0.6667, 0.2099], ["Si", 0.3333, 0.1667, 0.2099], ["Si", 0.5, 0.5, 0.2099], ["Si", 0.6667, 0.8333, 0.2099], ["Si", 0.5, 1.0, 0.2099], ["Si", 0.6667, 0.3333, 0.2099], ["Si", 0.8333, 0.6667, 0.2099], ["Si", 0.8333, 0.1667, 0.2099], ["C", 0.1667, 0.6667, 0.2231], ["C", 0.3333, 0.0, 0.2231], ["C", 0.1667, 0.1667, 0.2231], ["C", 0.3333, 0.5, 0.2231], ["C", 0.5, 0.8333, 0.2231], ["C", 0.5, 0.3333, 0.2231], ["C", 0.6667, 0.6667, 0.2231], ["C", 0.8333, 0.0, 0.2231], ["C", 0.6667, 0.1667, 0.2231], ["C", 0.8333, 0.5, 0.2231], ["C", 0.0, 0.8333, 0.2231], ["C", 0.0, 0.3333, 0.2231], ["H", 0.1667, 0.6667, 0.2454], ["H", 0.3333, 0.0, 0.2454], ["H", 0.1667, 0.1667, 0.2454], ["H", 0.3333, 0.5, 0.2454], ["H", 0.5, 0.8333, 0.2454], ["H", 0.5, 0.3333, 0.2454], ["H", 0.6667, 0.6667, 0.2454], ["H", 0.8333, 0.0, 0.2454], ["H", 0.6667, 0.1667, 0.2454], ["H", 0.8333, 0.5, 0.2454], ["H", 0.0, 0.8333, 0.2454], ["H", 0.0, 0.3333, 0.2454], ["Sr", 0.7817, 0.4985, 0.935], ["O", 0.6641, 0.569, 0.8995], ["O", 0.9931, 0.1704, 0.6599], ["Mg", 0.4785, 0.8831, 0.7043], ["Mg", 0.0723, 0.0195, 0.7499], ["Mg", 0.4796, 0.3924, 0.8948], ["O", 0.1507, 0.9624, 0.6585], ["O", 0.1672, 0.1943, 0.866], ["Mg", 0.2552, 0.1903, 0.7888], ["O", 0.9931, 0.4995, 0.6053], ["O", 0.4583, 0.2245, 0.9144], ["O", 0.5564, 0.7747, 0.8778], ["Mg", 0.9449, 0.7662, 0.7183], ["Mg", 0.1647, 0.3478, 0.888], ["O", 0.199, 0.8142, 0.8581], ["O", 0.2984, 0.1367, 0.7526], ["O", 0.6528, 0.3233, 0.6046], ["Mg", 0.5115, 0.5162, 0.7891], ["Sr", 0.009, 0.2381, 0.8254], ["O", 0.3187, 0.164, 0.9662], ["O", 0.8635, 0.7069, 0.8544], ["Sr", 0.7787, 0.1524, 0.7508], ["O", 0.1172, 0.4524, 0.8587], ["O", 0.3446, 0.6652, 0.9641], ["Mg", 0.8189, 0.3398, 0.6215], ["O", 0.1211, 0.4582, 0.7258], ["O", 0.9353, 0.3935, 0.7911], ["Mg", 0.7324, 0.7561, 0.8804], ["Mg", 0.7239, 0.4998, 0.8653], ["Mg", 0.9833, 0.04, 0.8864], ["O", 0.5123, 0.5114, 0.6054], ["Sr", 0.6072, 0.2374, 0.8201], ["O", 0.832, 0.6689, 0.6076], ["Sr", 0.6981, 0.0345, 0.9318], ["O", 0.4103, 0.2424, 0.6815], ["O", 0.8396, 0.1711, 0.9668], ["Mg", 0.3586, 0.8405, 0.6236], ["Mg", 0.1647, 0.998, 0.6203], ["Mg", 0.0042, 0.3187, 0.9479], ["O", 0.7235, 0.6545, 0.7202], ["Sr", 0.2672, 0.8941, 0.7597], ["O", 0.0074, 0.0071, 0.9661], ["Mg", 0.6574, 0.9528, 0.8577], ["Sr", 0.5258, 0.8514, 0.7917], ["Mg", 0.4888, 0.1694, 0.9499], ["O", 0.5901, 0.3882, 0.7824], ["O", 0.1685, 0.8486, 0.9658], ["O", 0.6748, 0.7368, 0.7891], ["O", 0.5149, 0.3605, 0.8561], ["Sr", 0.3139, 0.0675, 0.8783], ["O", 0.3321, 0.169, 0.6062], ["O", 0.8041, 0.8303, 0.661], ["Sr", 0.8302, 0.5172, 0.7607], ["Sr", 0.1722, 0.6819, 0.9369], ["Sr", 0.6767, 0.4273, 0.693], ["O", 0.0048, 0.8062, 0.7597], ["O", 0.3884, 0.6759, 0.7029], ["Mg", 0.3296, 0.3376, 0.9473], ["O", 0.5153, 0.9692, 0.8361], ["O", 0.6583, 0.3165, 0.9669], ["O", 0.098, 0.9394, 0.906], ["Sr", 0.3431, 0.4474, 0.7168], ["Sr", 0.1903, 0.4963, 0.7743], ["Sr", 0.3341, 0.6818, 0.8548], ["O", 0.544, 0.0664, 0.7728], ["Mg", 0.3916, 0.6722, 0.6636], ["Sr", 0.5062, 0.1553, 0.6432], ["Mg", 0.1831, 0.6534, 0.7037], ["Mg", 0.6708, 0.6796, 0.6284], ["O", 0.9745, 0.2707, 0.9077], ["O", 0.4372, 0.5807, 0.7581], ["O", 0.0071, 0.0123, 0.6046], ["O", 0.6774, 0.844, 0.9648], ["O", 0.5249, 0.5941, 0.6623], ["O", 0.8534, 0.0037, 0.8502], ["Mg", 0.33, 0.285, 0.839], ["Mg", 0.3133, 0.9186, 0.8253], ["O", 0.6661, 0.8318, 0.6055], ["Sr", 0.3592, 0.3611, 0.6409], ["O", 0.9957, 0.4883, 0.9641], ["O", 0.1706, 0.3474, 0.6054], ["O", 0.843, 0.1805, 0.6049], ["O", 0.3334, 0.6688, 0.6052], ["Mg", 0.6383, 0.7309, 0.7473], ["O", 0.3331, 0.4284, 0.9111], ["O", 0.6592, 0.9039, 0.7234], ["O", 0.6989, 0.3041, 0.7316], ["O", 0.1757, 0.5712, 0.6593], ["O", 0.5023, 0.4906, 0.9651], ["O", 0.7557, 0.3003, 0.6591], ["O", 0.267, 0.7406, 0.8018], ["O", 0.1685, 0.3318, 0.9665], ["Mg", 0.5194, 0.2245, 0.7555], ["O", 0.8412, 0.6889, 0.9653], ["O", 0.3129, 0.1024, 0.8203], ["O", 0.5026, 0.0062, 0.964], ["O", 0.3069, 0.3804, 0.8065], ["O", 0.8059, 0.3794, 0.8541], ["Mg", 0.0097, 0.1767, 0.6209], ["Sr", 0.715, 0.9948, 0.6424], ["Mg", 0.991, 0.9946, 0.673], ["Mg", 0.2557, 0.0371, 0.6954], ["Mg", 0.6615, 0.7431, 0.691], ["Sr", 0.0071, 0.5749, 0.8285], ["O", 0.2962, 0.8832, 0.7115], ["Mg", 0.8482, 0.8538, 0.9468], ["Sr", 0.9678, 0.354, 0.6862], ["O", 0.9738, 0.6206, 0.6976], ["Sr", 0.9018, 0.8654, 0.8112], ["Sr", 0.5156, 0.6614, 0.9307], ["O", 0.8142, 0.9058, 0.91], ["O", 0.4685, 0.8865, 0.6593], ["O", 0.1823, 0.8355, 0.6062], ["Mg", 0.9455, 0.4049, 0.883], ["Mg", 0.1562, 0.9962, 0.9454], ["O", 0.0506, 0.9808, 0.7106], ["Mg", 0.0277, 0.761, 0.882], ["Mg", 0.1629, 0.5133, 0.6215], ["O", 0.0381, 0.1037, 0.7838], ["O", 0.5087, 0.0048, 0.6049], ["Sr", 0.9973, 0.6983, 0.6477], ["O", 0.9817, 0.5823, 0.9013]]}, "structure_after_r2scan": {"lattice_angstrom": [[9.228, 5.328, 0.0], [-9.228, 5.328, 0.0], [0.0, 0.0, 47.976]], "sites_fractional": [["Si", 0.9972, 0.4998, 0.5711], ["Si", 0.1691, 0.8303, 0.5712], ["Si", 0.9985, 0.9983, 0.5705], ["Si", 0.1695, 0.3362, 0.5704], ["Si", 0.3364, 0.6664, 0.5707], ["Si", 0.3355, 0.1678, 0.5714], ["Si", 0.5015, 0.4998, 0.5711], ["Si", 0.6651, 0.8304, 0.5716], ["Si", 0.5032, 0.0009, 0.5712], ["Si", 0.6614, 0.3315, 0.5714], ["Si", 0.831, 0.6648, 0.5727], ["Si", 0.8323, 0.166, 0.5703], ["C", 0.1665, 0.6641, 0.5584], ["C", 0.3342, 0.9997, 0.5585], ["C", 0.1672, 0.1672, 0.5584], ["C", 0.3346, 0.5004, 0.5578], ["C", 0.5005, 0.8333, 0.558], ["C", 0.4983, 0.3323, 0.5577], ["C", 0.6677, 0.6665, 0.5579], ["C", 0.8323, 0.999, 0.5583], ["C", 0.6672, 0.1673, 0.5579], ["C", 0.8314, 0.4989, 0.5587], ["C", 0.001, 0.8315, 0.5591], ["C", 0.0005, 0.3341, 0.5582], ["Si", 0.1664, 0.6661, 0.5187], ["Si", 0.3335, 0.0, 0.5189], ["Si", 0.1671, 0.167, 0.5188], ["Si", 0.3337, 0.5001, 0.5186], ["Si", 0.5001, 0.8331, 0.5188], ["Si", 0.4997, 0.333, 0.5187], ["Si", 0.667, 0.6665, 0.5189], ["Si", 0.8328, 0.9995, 0.5187], ["Si", 0.6666, 0.1666, 0.5187], ["Si", 0.8327, 0.4998, 0.5191], ["Si", 0.9999, 0.8327, 0.5191], ["Si", 0.0, 0.3336, 0.5187], ["C", 0.1667, 0.5, 0.5057], ["C", 0.3333, 0.8333, 0.5057], ["C", 0.1667, 1.0, 0.5057], ["C", 0.3333, 0.3333, 0.5057], ["C", 0.5, 0.6667, 0.5057], ["C", 0.5, 0.1667, 0.5057], ["C", 0.6667, 0.5, 0.5057], ["C", 0.8333, 0.8333, 0.5057], ["C", 0.6667, 1.0, 0.5057], ["C", 0.8333, 0.3333, 0.5057], ["C", 0.0, 0.6667, 0.5057], ["C", 0.0, 0.1667, 0.5057], ["Si", 0.1667, 0.5, 0.4662], ["Si", 0.3333, 0.8333, 0.4662], ["Si", 0.1667, 1.0, 0.4662], ["Si", 0.3333, 0.3333, 0.4662], ["Si", 0.5, 0.6667, 0.4662], ["Si", 0.5, 0.1667, 0.4662], ["Si", 0.6667, 0.5, 0.4662], ["Si", 0.8333, 0.8333, 0.4662], ["Si", 0.6667, 1.0, 0.4662], ["Si", 0.8333, 0.3333, 0.4662], ["Si", 0.0, 0.6667, 0.4662], ["Si", 0.0, 0.1667, 0.4662], ["C", 0.1667, 0.6667, 0.4531], ["C", 0.3333, 0.0, 0.4531], ["C", 0.1667, 0.1667, 0.4531], ["C", 0.3333, 0.5, 0.4531], ["C", 0.5, 0.8333, 0.4531], ["C", 0.5, 0.3333, 0.4531], ["C", 0.6667, 0.6667, 0.4531], ["C", 0.8333, 0.0, 0.4531], ["C", 0.6667, 0.1667, 0.4531], ["C", 0.8333, 0.5, 0.4531], ["C", 0.0, 0.8333, 0.4531], ["C", 0.0, 0.3333, 0.4531], ["Si", 0.1667, 0.6667, 0.4137], ["Si", 0.3333, 0.0, 0.4137], ["Si", 0.1667, 0.1667, 0.4137], ["Si", 0.3333, 0.5, 0.4137], ["Si", 0.5, 0.8333, 0.4137], ["Si", 0.5, 0.3333, 0.4137], ["Si", 0.6667, 0.6667, 0.4137], ["Si", 0.8333, 0.0, 0.4137], ["Si", 0.6667, 0.1667, 0.4137], ["Si", 0.8333, 0.5, 0.4137], ["Si", 0.0, 0.8333, 0.4137], ["Si", 0.0, 0.3333, 0.4137], ["C", 1.0, 0.5, 0.4008], ["C", 0.1667, 0.8333, 0.4008], ["C", 0.0, 0.0, 0.4008], ["C", 0.1667, 0.3333, 0.4008], ["C", 0.3333, 0.6667, 0.4008], ["C", 0.3333, 0.1667, 0.4008], ["C", 0.5, 0.5, 0.4008], ["C", 0.6667, 0.8333, 0.4008], ["C", 0.5, 1.0, 0.4008], ["C", 0.6667, 0.3333, 0.4008], ["C", 0.8333, 0.6667, 0.4008], ["C", 0.8333, 0.1667, 0.4008], ["Si", 1.0, 0.5, 0.3613], ["Si", 0.1667, 0.8333, 0.3613], ["Si", 0.0, 0.0, 0.3613], ["Si", 0.1667, 0.3333, 0.3613], ["Si", 0.3333, 0.6667, 0.3613], ["Si", 0.3333, 0.1667, 0.3613], ["Si", 0.5, 0.5, 0.3613], ["Si", 0.6667, 0.8333, 0.3613], ["Si", 0.5, 1.0, 0.3613], ["Si", 0.6667, 0.3333, 0.3613], ["Si", 0.8333, 0.6667, 0.3613], ["Si", 0.8333, 0.1667, 0.3613], ["C", 0.1667, 0.6667, 0.3481], ["C", 0.3333, 0.0, 0.3481], ["C", 0.1667, 0.1667, 0.3481], ["C", 0.3333, 0.5, 0.3481], ["C", 0.5, 0.8333, 0.3481], ["C", 0.5, 0.3333, 0.3481], ["C", 0.6667, 0.6667, 0.3481], ["C", 0.8333, 0.0, 0.3481], ["C", 0.6667, 0.1667, 0.3481], ["C", 0.8333, 0.5, 0.3481], ["C", 0.0, 0.8333, 0.3481], ["C", 0.0, 0.3333, 0.3481], ["H", 0.1667, 0.6667, 0.3258], ["H", 0.3333, 0.0, 0.3258], ["H", 0.1667, 0.1667, 0.3258], ["H", 0.3333, 0.5, 0.3258], ["H", 0.5, 0.8333, 0.3258], ["H", 0.5, 0.3333, 0.3258], ["H", 0.6667, 0.6667, 0.3258], ["H", 0.8333, 0.0, 0.3258], ["H", 0.6667, 0.1667, 0.3258], ["H", 0.8333, 0.5, 0.3258], ["H", 0.0, 0.8333, 0.3258], ["H", 0.0, 0.3333, 0.3258], ["Si", 0.9978, 0.4987, 0.9991], ["Si", 0.1661, 0.8355, 1.0], ["Si", 0.9999, 0.0023, 0.0006], ["Si", 0.1649, 0.3342, 0.0012], ["Si", 0.3351, 0.6653, 0.9983], ["Si", 0.3293, 0.1659, 0.0014], ["Si", 0.5013, 0.499, 0.9998], ["Si", 0.666, 0.8343, 0.9995], ["Si", 0.4996, 0.9985, 0.9989], ["Si", 0.6647, 0.3295, 0.0007], ["Si", 0.8341, 0.6707, 0.9997], ["Si", 0.8316, 0.1657, 0.001], ["C", 0.1666, 0.6666, 0.0116], ["C", 0.3338, 0.0007, 0.0128], ["C", 0.1652, 0.1675, 0.0138], ["C", 0.3342, 0.5001, 0.0129], ["C", 0.4991, 0.8328, 0.0122], ["C", 0.4984, 0.3317, 0.0133], ["C", 0.6661, 0.6673, 0.0127], ["C", 0.8325, 0.9994, 0.0133], ["C", 0.6649, 0.164, 0.0136], ["C", 0.8323, 0.5009, 0.0121], ["C", 0.0003, 0.835, 0.0134], ["C", 0.9986, 0.3342, 0.0134], ["Si", 0.1666, 0.6664, 0.0517], ["Si", 0.3338, 0.0002, 0.0523], ["Si", 0.1663, 0.1666, 0.0529], ["Si", 0.3338, 0.5004, 0.0522], ["Si", 0.4998, 0.8332, 0.0519], ["Si", 0.4995, 0.3329, 0.0526], ["Si", 0.6664, 0.6668, 0.0522], ["Si", 0.8329, 0.9995, 0.0525], ["Si", 0.6659, 0.1656, 0.0525], ["Si", 0.8334, 0.5003, 0.052], ["Si", 0.9999, 0.8335, 0.0525], ["Si", 0.9997, 0.3338, 0.0526], ["C", 0.1667, 0.5, 0.0655], ["C", 0.3333, 0.8333, 0.0655], ["C", 0.1667, 1.0, 0.0655], ["C", 0.3333, 0.3333, 0.0655], ["C", 0.5, 0.6667, 0.0655], ["C", 0.5, 0.1667, 0.0655], ["C", 0.6667, 0.5, 0.0655], ["C", 0.8333, 0.8333, 0.0655], ["C", 0.6667, 1.0, 0.0655], ["C", 0.8333, 0.3333, 0.0655], ["C", 0.0, 0.6667, 0.0655], ["C", 0.0, 0.1667, 0.0655], ["Si", 0.1667, 0.5, 0.105], ["Si", 0.3333, 0.8333, 0.105], ["Si", 0.1667, 1.0, 0.105], ["Si", 0.3333, 0.3333, 0.105], ["Si", 0.5, 0.6667, 0.105], ["Si", 0.5, 0.1667, 0.105], ["Si", 0.6667, 0.5, 0.105], ["Si", 0.8333, 0.8333, 0.105], ["Si", 0.6667, 1.0, 0.105], ["Si", 0.8333, 0.3333, 0.105], ["Si", 0.0, 0.6667, 0.105], ["Si", 0.0, 0.1667, 0.105], ["C", 0.1667, 0.6667, 0.1181], ["C", 0.3333, 0.0, 0.1181], ["C", 0.1667, 0.1667, 0.1181], ["C", 0.3333, 0.5, 0.1181], ["C", 0.5, 0.8333, 0.1181], ["C", 0.5, 0.3333, 0.1181], ["C", 0.6667, 0.6667, 0.1181], ["C", 0.8333, 0.0, 0.1181], ["C", 0.6667, 0.1667, 0.1181], ["C", 0.8333, 0.5, 0.1181], ["C", 0.0, 0.8333, 0.1181], ["C", 0.0, 0.3333, 0.1181], ["Si", 0.1667, 0.6667, 0.1575], ["Si", 0.3333, 0.0, 0.1575], ["Si", 0.1667, 0.1667, 0.1575], ["Si", 0.3333, 0.5, 0.1575], ["Si", 0.5, 0.8333, 0.1575], ["Si", 0.5, 0.3333, 0.1575], ["Si", 0.6667, 0.6667, 0.1575], ["Si", 0.8333, 0.0, 0.1575], ["Si", 0.6667, 0.1667, 0.1575], ["Si", 0.8333, 0.5, 0.1575], ["Si", 0.0, 0.8333, 0.1575], ["Si", 0.0, 0.3333, 0.1575], ["C", 1.0, 0.5, 0.1705], ["C", 0.1667, 0.8333, 0.1705], ["C", 0.0, 0.0, 0.1705], ["C", 0.1667, 0.3333, 0.1705], ["C", 0.3333, 0.6667, 0.1705], ["C", 0.3333, 0.1667, 0.1705], ["C", 0.5, 0.5, 0.1705], ["C", 0.6667, 0.8333, 0.1705], ["C", 0.5, 1.0, 0.1705], ["C", 0.6667, 0.3333, 0.1705], ["C", 0.8333, 0.6667, 0.1705], ["C", 0.8333, 0.1667, 0.1705], ["Si", 1.0, 0.5, 0.2099], ["Si", 0.1667, 0.8333, 0.2099], ["Si", 0.0, 0.0, 0.2099], ["Si", 0.1667, 0.3333, 0.2099], ["Si", 0.3333, 0.6667, 0.2099], ["Si", 0.3333, 0.1667, 0.2099], ["Si", 0.5, 0.5, 0.2099], ["Si", 0.6667, 0.8333, 0.2099], ["Si", 0.5, 1.0, 0.2099], ["Si", 0.6667, 0.3333, 0.2099], ["Si", 0.8333, 0.6667, 0.2099], ["Si", 0.8333, 0.1667, 0.2099], ["C", 0.1667, 0.6667, 0.2231], ["C", 0.3333, 0.0, 0.2231], ["C", 0.1667, 0.1667, 0.2231], ["C", 0.3333, 0.5, 0.2231], ["C", 0.5, 0.8333, 0.2231], ["C", 0.5, 0.3333, 0.2231], ["C", 0.6667, 0.6667, 0.2231], ["C", 0.8333, 0.0, 0.2231], ["C", 0.6667, 0.1667, 0.2231], ["C", 0.8333, 0.5, 0.2231], ["C", 0.0, 0.8333, 0.2231], ["C", 0.0, 0.3333, 0.2231], ["H", 0.1667, 0.6667, 0.2454], ["H", 0.3333, 0.0, 0.2454], ["H", 0.1667, 0.1667, 0.2454], ["H", 0.3333, 0.5, 0.2454], ["H", 0.5, 0.8333, 0.2454], ["H", 0.5, 0.3333, 0.2454], ["H", 0.6667, 0.6667, 0.2454], ["H", 0.8333, 0.0, 0.2454], ["H", 0.6667, 0.1667, 0.2454], ["H", 0.8333, 0.5, 0.2454], ["H", 0.0, 0.8333, 0.2454], ["H", 0.0, 0.3333, 0.2454], ["Sr", 0.7822, 0.4976, 0.9358], ["O", 0.6559, 0.5603, 0.9001], ["O", 0.9932, 0.1603, 0.6599], ["Mg", 0.4841, 0.8745, 0.7087], ["Mg", 0.0562, 0.0059, 0.7501], ["Mg", 0.4754, 0.3777, 0.8966], ["O", 0.1504, 0.9537, 0.6581], ["O", 0.1534, 0.186, 0.8666], ["Mg", 0.2373, 0.1811, 0.7897], ["O", 0.994, 0.4965, 0.6065], ["O", 0.4714, 0.2063, 0.9122], ["O", 0.5442, 0.772, 0.8802], ["Mg", 0.9352, 0.7543, 0.7178], ["Mg", 0.1564, 0.3404, 0.8891], ["O", 0.1871, 0.804, 0.8572], ["O", 0.2797, 0.1268, 0.7533], ["O", 0.6529, 0.322, 0.6052], ["Mg", 0.4854, 0.5065, 0.7903], ["Sr", 0.0014, 0.2338, 0.8266], ["O", 0.3183, 0.1643, 0.9658], ["O", 0.8518, 0.702, 0.8549], ["Sr", 0.7636, 0.168, 0.7576], ["O", 0.1113, 0.4481, 0.8596], ["O", 0.3413, 0.6625, 0.9643], ["Mg", 0.8174, 0.3322, 0.6215], ["O", 0.1341, 0.4751, 0.723], ["O", 0.9182, 0.3816, 0.7919], ["Mg", 0.72, 0.7478, 0.8815], ["Mg", 0.7127, 0.4944, 0.8656], ["Mg", 0.9744, 0.0304, 0.8864], ["O", 0.5031, 0.5007, 0.6045], ["Sr", 0.5897, 0.229, 0.822], ["O", 0.8264, 0.663, 0.6066], ["Sr", 0.693, 0.0296, 0.9328], ["O", 0.4063, 0.2283, 0.6822], ["O", 0.8355, 0.1685, 0.9671], ["Mg", 0.3573, 0.8345, 0.6238], ["Mg", 0.1642, 0.9927, 0.6197], ["Mg", 0.9976, 0.3177, 0.9486], ["O", 0.7162, 0.643, 0.7215], ["Sr", 0.2563, 0.8861, 0.76], ["O", 0.0045, 0.0052, 0.9662], ["Mg", 0.6461, 0.9481, 0.859], ["Sr", 0.523, 0.8521, 0.79], ["Mg", 0.4871, 0.1654, 0.95], ["O", 0.5599, 0.3763, 0.7856], ["O", 0.1676, 0.8477, 0.9659], ["O", 0.6547, 0.7148, 0.7893], ["O", 0.5021, 0.3542, 0.8568], ["Sr", 0.3055, 0.0581, 0.8775], ["O", 0.3313, 0.1631, 0.6061], ["O", 0.8052, 0.8172, 0.661], ["Sr", 0.7888, 0.5266, 0.7637], ["Sr", 0.1712, 0.6819, 0.9371], ["Sr", 0.6722, 0.4084, 0.6932], ["O", 0.9938, 0.7944, 0.7595], ["O", 0.4784, 0.6921, 0.7032], ["Mg", 0.3219, 0.3382, 0.9495], ["O", 0.5035, 0.9606, 0.8372], ["O", 0.6546, 0.3153, 0.967], ["O", 0.0939, 0.9356, 0.9061], ["Sr", 0.3389, 0.4366, 0.7159], ["Sr", 0.1723, 0.4932, 0.7732], ["Sr", 0.3274, 0.6767, 0.854], ["O", 0.5198, 0.0701, 0.7782], ["Mg", 0.4076, 0.6692, 0.665], ["Sr", 0.5042, 0.1485, 0.6425], ["Mg", 0.1603, 0.6487, 0.701], ["Mg", 0.6601, 0.6636, 0.6254], ["O", 0.9658, 0.2677, 0.9084], ["O", 0.4121, 0.5593, 0.7579], ["O", 0.005, 0.0061, 0.6049], ["O", 0.6736, 0.8403, 0.965], ["O", 0.5251, 0.5709, 0.6592], ["O", 0.8399, 0.9962, 0.8504], ["Mg", 0.3168, 0.2789, 0.8399], ["Mg", 0.3047, 0.9125, 0.8245], ["O", 0.6624, 0.8248, 0.6053], ["Sr", 0.3527, 0.348, 0.6397], ["O", 0.9936, 0.4891, 0.9644], ["O", 0.1681, 0.3429, 0.6057], ["O", 0.8401, 0.1739, 0.6052], ["O", 0.3315, 0.6648, 0.6052], ["Mg", 0.6039, 0.7184, 0.7444], ["O", 0.3263, 0.4122, 0.912], ["O", 0.6245, 0.9171, 0.7403], ["O", 0.678, 0.3072, 0.7353], ["O", 0.1925, 0.5585, 0.6619], ["O", 0.4992, 0.4884, 0.9656], ["O", 0.7559, 0.2846, 0.6596], ["O", 0.2576, 0.7343, 0.8008], ["O", 0.161, 0.3308, 0.9671], ["Mg", 0.4968, 0.2194, 0.7582], ["O", 0.8386, 0.6863, 0.9656], ["O", 0.2951, 0.0938, 0.8213], ["O", 0.5004, 0.0033, 0.9644], ["O", 0.2817, 0.3701, 0.8079], ["O", 0.7979, 0.3763, 0.8548], ["Mg", 0.007, 0.1708, 0.6205], ["Sr", 0.7119, 0.9844, 0.6418], ["Mg", 0.9902, 0.984, 0.6725], ["Mg", 0.2517, 0.023, 0.6949], ["Mg", 0.6566, 0.7018, 0.6875], ["Sr", 0.9985, 0.5686, 0.8292], ["O", 0.2908, 0.8589, 0.7118], ["Mg", 0.8445, 0.8505, 0.9475], ["Sr", 0.9715, 0.3427, 0.6854], ["O", 0.9613, 0.6134, 0.6945], ["Sr", 0.8822, 0.8573, 0.8118], ["Sr", 0.5098, 0.6553, 0.9316], ["O", 0.8089, 0.8985, 0.9103], ["O", 0.4656, 0.8769, 0.66], ["O", 0.1796, 0.8296, 0.6062], ["Mg", 0.9391, 0.4023, 0.8836], ["Mg", 0.1532, 0.9944, 0.9458], ["O", 0.0458, 0.9679, 0.7104], ["Mg", 0.0192, 0.7561, 0.8821], ["Mg", 0.1662, 0.5106, 0.6224], ["O", 0.0206, 0.0913, 0.784], ["O", 0.5072, 0.9994, 0.6052], ["Sr", 0.9814, 0.6947, 0.645], ["O", 0.9793, 0.5811, 0.9015]]}, "definitions": "The barrier for holes is the channel's valence edge less the insulator's, and that for electrons is the insulator's conduction edge less the channel's. By our own rule, the glass's valence edge passes over one filled level for every 20 anions, which in oxides usually puts it 0.2 to 0.7 eV under the highest, and with nitrogen can put it further. Its conduction edge passes over up to as many empty levels that are spread over fewer than ten atoms.", "run_times": ["r²SCAN and HSE06 on the channel's crystal (8 atoms): 8 s on 16 vCPUs (Intel Xeon).", "melt, quench and vibrations of the glass with PET-MAD, 6 runs (120 atoms): 2,006 to 2,578 s each on 4 vCPUs (AMD EPYC).", "r²SCAN relaxation of the glass in the DFT code, 6 runs (120 atoms): 99 to 518 s each on 16 vCPUs (AMD EPYC, Intel Xeon).", "levels of the glass in the DFT code, once with HSE06 and twice with dielectric-dependent PBE0, 6 runs (120 atoms): 334 to 900 s each on 16 vCPUs (AMD EPYC, Intel Xeon).", "melt and quench of the insulator on the channel with PET-MAD, 10 runs (290 atoms): 905 to 1,876 s each on 16 vCPUs (AMD EPYC, Intel Xeon).", "r²SCAN relaxation of the stack in the DFT code, 10 runs (386 atoms): 209 to 1,220 s each on 16 vCPUs (AMD EPYC, Intel Xeon)."]}